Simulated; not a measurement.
{"formula": "CsFeF3", "space_group": "C2/c", "property": "phonon spectrum", "method": {"name": "harmonic phonons by finite displacements in r²SCAN+U", "program": "The DFT code for the forces and phonopy 4.13 for the interpolation, with our own scripts for the force constants and sums", "known_error": "In our tests of r²SCAN on magnetic insulators, mostly with a U, the highest optical frequency at Γ, without any longitudinal shift, was typically 1% from the measured one and at worst 35% (17 crystals), and the entropy, which lacks the spins' part, up to 22% too low (4)."}, "notes": ["The force constants are from frozen waves at 6 distinct wavevectors, on a superlattice that is at least 12 Å across.", "The LO–TO splitting is from Born charges and ε∞ found by perturbation theory with PBEsol+U, on the crystal as relaxed in PBEsol+U, with a U of 3.5 eV on Fe, so the longitudinal modes and the highest frequency are less sure than the rest.", "The sums over the modes are given whether or not the crystal survives to each temperature, and leave out anharmonicity, thermal expansion and the spins' part.", "The forces are those of its calculated ferrimagnetic order at 0 K.", "An instability between the calculated wavevectors could be missed, as could a weak one to a uniform strain.", "The Debye temperature is that of a Debye spectrum with the same mean frequency, and can lie far from the usual one, which rests on the sound waves.", "The dispersion's lines are in the reciprocal axes of the conventional cell, and run from Γ up to the wave that doubles the primitive cell. A point with * is interpolated, which is least sure for the lowest branches, and can make a real mode imaginary. At ζ = 0 the longitudinal modes have their shift for that direction.", "Wavevectors q are in the reciprocal axes of the conventional cell. After ≡ comes the shortest equivalent one.", "The remaining notes are on the crystal's structure and ground state.", "In our tests on five chlorides and bromides, the gap in r²SCAN with a U was up to 1.5 eV too narrow. We have tested no fluoride, whose gap may be several eV too narrow.", "r²SCAN+U can choose the wrong magnetic order, or give one to a crystal that really has none.", "With a U, an order of the d orbitals can distort a crystal far more than it really does."], "caution": "Some of these results are doubtful; see the notes after them.", "values": {"has_imaginary_modes": false, "highest_frequency_cm-1": 473, "optical_frequencies_at_gamma_cm-1": [46, 46, 48, 49, 72, 72, 72, 73, 73, 75, 76, 76, 77, 79, 80, 99, 107, 109, 111, 112, 118, 119, 122, 126, 128, 128, 132, 136, 139, 140, 144, 155, 155, 156, 168, 170, 171, 172, 173, 176, 177, 177, 181, 188, 192, 194, 196, 199, 202, 202, 207, 208, 212, 214, 220, 221, 231, 235, 236, 236, 238, 238, 241, 242, 246, 255, 261, 262, 275, 286, 296, 306, 308, 324, 342, 344, 346, 358, 373, 392, 411, 414, 415, 423, 451, 467, 473], "frequencies_at_zone_boundary_cm-1": {"q = (0, 0, 1/2)": [25, 25, 25, 25, 46, 46, 63, 63, 64, 64, 74, 74, 77, 77, 78, 78, 79, 79, 106, 106, 110, 110, 111, 111, 122, 122, 127, 127, 130, 130, 146, 146, 147, 147, 151, 151, 157, 157, 168, 168, 170, 170, 177, 177, 184, 184, 188, 188, 196, 196, 202, 202, 204, 204, 213, 213, 220, 220, 233, 233, 234, 234, 239, 239, 241, 241, 245, 245, 259, 259, 270, 270, 300, 300, 307, 307, 343, 343, 344, 344, 373, 373, 411, 411, 416, 416, 448, 448, 470, 470], "q = (1, 0, 0) ≡ (0, 1, 0)": [57, 57, 60, 62, 62, 63, 67, 67, 69, 69, 71, 73, 77, 78, 79, 85, 85, 93, 96, 104, 105, 110, 112, 124, 127, 130, 134, 134, 140, 145, 146, 147, 150, 151, 153, 155, 157, 158, 160, 160, 165, 166, 172, 172, 178, 183, 185, 186, 188, 188, 194, 195, 202, 212, 213, 214, 220, 220, 229, 233, 234, 237, 242, 244, 246, 259, 261, 267, 267, 274, 278, 290, 290, 304, 318, 318, 339, 352, 352, 357, 369, 370, 391, 393, 409, 417, 430, 443, 455, 466], "q = (1/2, 1/2, 0)": [58, 58, 60, 61, 64, 65, 66, 67, 68, 70, 71, 74, 76, 78, 78, 85, 86, 94, 97, 106, 108, 110, 112, 126, 129, 129, 131, 135, 141, 146, 146, 147, 149, 151, 153, 154, 157, 158, 162, 163, 165, 166, 174, 176, 180, 181, 186, 188, 189, 190, 195, 196, 202, 206, 215, 218, 221, 226, 229, 230, 236, 236, 240, 244, 245, 260, 261, 265, 266, 270, 277, 280, 292, 296, 312, 323, 330, 335, 357, 366, 366, 382, 401, 404, 406, 420, 430, 444, 453, 461], "q = (1, 0, 1/2) ≡ (0, 1, 1/2)": [59, 59, 60, 60, 63, 63, 64, 64, 70, 70, 73, 73, 77, 77, 81, 81, 88, 88, 104, 104, 106, 106, 119, 119, 126, 126, 138, 138, 140, 140, 145, 145, 150, 150, 154, 154, 159, 159, 161, 161, 163, 163, 177, 177, 181, 181, 183, 183, 187, 187, 195, 195, 202, 202, 217, 217, 222, 222, 230, 230, 238, 238, 243, 243, 245, 245, 267, 267, 274, 274, 283, 283, 297, 297, 317, 317, 345, 345, 358, 358, 365, 365, 395, 395, 411, 411, 436, 436, 462, 462], "q = (1/2, 1/2, 1/2)": [59, 60, 60, 61, 63, 63, 66, 67, 68, 69, 73, 74, 77, 77, 81, 82, 88, 90, 104, 107, 107, 108, 116, 117, 126, 130, 138, 139, 139, 143, 145, 147, 149, 149, 152, 155, 158, 161, 162, 162, 164, 164, 178, 178, 181, 182, 182, 184, 187, 192, 193, 196, 203, 205, 220, 221, 223, 224, 226, 229, 237, 237, 239, 243, 249, 249, 266, 266, 270, 273, 275, 282, 289, 296, 314, 318, 334, 336, 359, 360, 371, 378, 402, 405, 410, 413, 436, 441, 456, 458]}, "dispersion_cm-1": {"(ζ, 0, 0)": {"ζ = 0": [0, 0, 0, 46, 46, 48, 49, 72, 72, 72, 73, 73, 75, 76, 76, 77, 79, 80, 99, 107, 111, 112, 118, 119, 119, 122, 126, 128, 128, 132, 136, 139, 140, 144, 155, 156, 156, 168, 170, 171, 172, 173, 176, 177, 178, 182, 188, 192, 194, 196, 199, 202, 202, 207, 210, 212, 219, 219, 230, 231, 235, 236, 238, 238, 241, 242, 246, 255, 261, 262, 262, 275, 296, 297, 306, 308, 324, 342, 344, 346, 363, 373, 411, 414, 415, 422, 451, 453, 467, 473], "ζ = 1/2*": [54, 54, 62, 62, 65, 67, 67, 68, 69, 71, 74, 74, 76, 76, 77, 84, 86, 87, 100, 103, 108, 115, 116, 122, 128, 132, 132, 137, 138, 142, 143, 146, 147, 151, 153, 156, 157, 161, 162, 164, 166, 168, 170, 177, 180, 182, 187, 188, 189, 195, 197, 200, 202, 203, 204, 212, 217, 222, 228, 235, 240, 241, 242, 245, 254, 259, 260, 263, 265, 272, 273, 288, 294, 298, 305, 319, 320, 339, 353, 363, 376, 386, 401, 405, 408, 421, 429, 442, 453, 459], "ζ = 1": [57, 57, 60, 62, 62, 63, 67, 67, 69, 69, 71, 73, 77, 78, 79, 85, 85, 93, 96, 104, 105, 110, 112, 124, 127, 130, 134, 134, 140, 145, 146, 147, 150, 151, 153, 155, 157, 158, 160, 160, 165, 166, 172, 172, 178, 183, 185, 186, 188, 188, 194, 195, 202, 212, 213, 214, 220, 220, 229, 233, 234, 237, 242, 244, 246, 259, 261, 267, 267, 274, 278, 290, 290, 304, 318, 318, 339, 352, 352, 357, 369, 370, 391, 393, 409, 417, 430, 443, 455, 466]}, "(0, ζ, 0)": {"ζ = 0": [0, 0, 0, 46, 46, 48, 49, 72, 72, 72, 73, 73, 75, 76, 76, 77, 79, 80, 99, 107, 109, 111, 118, 119, 122, 122, 126, 128, 128, 132, 136, 139, 140, 144, 155, 155, 156, 168, 170, 171, 173, 173, 176, 177, 177, 181, 188, 192, 194, 196, 199, 202, 202, 207, 208, 213, 214, 221, 231, 235, 235, 236, 236, 238, 239, 242, 245, 255, 261, 262, 266, 275, 286, 296, 307, 308, 324, 342, 346, 358, 373, 392, 401, 411, 415, 423, 425, 457, 467, 473], "ζ = 1/2*": [32, 34, 53, 54, 57, 58, 62, 70, 71, 72, 72, 74, 76, 78, 79, 79, 80, 81, 98, 106, 106, 108, 117, 121, 123, 124, 130, 132, 134, 135, 143, 143, 147, 149, 155, 156, 159, 159, 161, 168, 170, 171, 176, 179, 181, 182, 185, 186, 188, 193, 197, 199, 206, 208, 213, 215, 218, 220, 223, 231, 233, 235, 239, 242, 246, 247, 249, 261, 266, 272, 279, 282, 285, 296, 314, 319, 328, 344, 349, 357, 372, 390, 391, 406, 410, 421, 425, 447, 461, 470], "ζ = 1": [57, 57, 60, 62, 62, 63, 67, 67, 69, 69, 71, 73, 77, 78, 79, 85, 85, 93, 96, 104, 105, 110, 112, 124, 127, 130, 134, 134, 140, 145, 146, 147, 150, 151, 153, 155, 157, 158, 160, 160, 165, 166, 172, 172, 178, 183, 185, 186, 188, 188, 194, 195, 202, 212, 213, 214, 220, 220, 229, 233, 234, 237, 242, 244, 246, 259, 261, 267, 267, 274, 278, 290, 290, 304, 318, 318, 339, 352, 352, 357, 369, 370, 391, 393, 409, 417, 430, 443, 455, 466]}, "(0, 0, ζ)": {"ζ = 0": [0, 0, 0, 46, 46, 48, 49, 72, 72, 72, 73, 74, 75, 76, 76, 77, 79, 80, 105, 107, 110, 111, 112, 118, 119, 122, 126, 128, 128, 132, 136, 139, 140, 144, 155, 156, 156, 168, 170, 171, 172, 173, 176, 177, 177, 183, 188, 192, 194, 196, 199, 202, 202, 207, 212, 213, 219, 221, 231, 234, 235, 236, 238, 238, 240, 241, 246, 249, 255, 261, 262, 275, 296, 303, 306, 308, 342, 343, 344, 346, 371, 373, 411, 414, 414, 415, 444, 451, 467, 473], "ζ = 1/4*": [13, 13, 24, 37, 37, 56, 56, 63, 69, 69, 73, 75, 76, 76, 78, 78, 79, 80, 105, 107, 110, 111, 111, 113, 120, 122, 126, 127, 128, 133, 141, 142, 142, 146, 152, 152, 154, 167, 169, 169, 171, 173, 176, 177, 179, 181, 190, 192, 195, 195, 200, 202, 202, 206, 212, 213, 220, 221, 232, 233, 234, 236, 239, 239, 239, 241, 245, 247, 256, 261, 265, 274, 297, 302, 306, 308, 342, 343, 344, 345, 371, 373, 411, 413, 415, 416, 445, 450, 468, 472], "ζ = 1/2": [25, 25, 25, 25, 46, 46, 63, 63, 64, 64, 74, 74, 77, 77, 78, 78, 79, 79, 106, 106, 110, 110, 111, 111, 122, 122, 127, 127, 130, 130, 146, 146, 147, 147, 151, 151, 157, 157, 168, 168, 170, 170, 177, 177, 184, 184, 188, 188, 196, 196, 202, 202, 204, 204, 213, 213, 220, 220, 233, 233, 234, 234, 239, 239, 241, 241, 245, 245, 259, 259, 270, 270, 300, 300, 307, 307, 343, 343, 344, 344, 373, 373, 411, 411, 416, 416, 448, 448, 470, 470]}}, "density_of_states": {"bin_width_cm-1": 25, "percent_of_modes": [0, 2, 11, 8, 6, 10, 10, 10, 7, 8, 6, 4, 3, 3, 3, 2, 4, 2, 2]}, "mean_frequency_cm-1": 200, "mean_frequency_by_element_cm-1": {"Cs": 77, "Fe": 207, "F": 239}, "debye_temperature_of_the_mean_frequency_K": 384, "widest_gap_cm-1": 0, "zero_point_energy_meV_per_atom": 37.2, "vibrational_free_energy_meV_per_atom": {"50 K": 37, "100 K": 33, "200 K": 16, "298 K": -12, "600 K": -138, "1000 K": -363}, "vibrational_entropy_J_per_K_mol_atoms": {"50 K": 3.3, "100 K": 10.3, "200 K": 22.4, "298 K": 31.1, "600 K": 47.7, "1000 K": 60.2}, "isochoric_heat_capacity_J_per_K_mol_atoms": {"50 K": 6.4, "100 K": 13.9, "200 K": 20.5, "298 K": 22.7, "600 K": 24.3, "1000 K": 24.7}, "isochoric_specific_heat_at_298_K_J_per_g_K": 0.462, "mean_on_site_force_constant_N_per_m": {"Cs": 53, "Fe": 170, "F": 75}, "rms_displacement_along_one_axis_at_298_K_Å": {"Cs": 0.111, "Fe": 0.089, "F": 0.118}, "rms_displacement_along_one_axis_at_0_K_Å": {"Cs": 0.043, "Fe": 0.044, "F": 0.067}, "rms_displacement_by_axis_at_298_K_Å": {"Cs": {"a": 0.11, "b": 0.109, "c": 0.114}, "Fe": {"a": 0.09, "b": 0.09, "c": 0.087}, "F": {"a": 0.118, "b": 0.119, "c": 0.117}}}, "structure": {"cell": {"a": 6.135, "b": 10.73, "c": 14.889, "beta": 90.57}, "sites": [["Cs", "4e", 0, 0.0062, 0.25], ["Cs", "8f", 0.0036, 0.3315, 0.5962], ["Fe", "4a", 0, 0, 0], ["Fe", "8f", 0.0025, 0.3375, 0.1522], ["F", "4e", 0, 0.4827, 0.25], ["F", "8f", 0.0031, 0.1682, 0.0777], ["F", "8f", 0.2144, 0.2673, 0.2443], ["F", "8f", 0.2371, 0.0791, 0.9249], ["F", "8f", 0.2391, 0.4151, 0.419]], "relaxed_in": "r²SCAN+U (U = 2.5 eV on Fe)", "starting_structure": "a measured one from the Crystallography Open Database"}, "ground_state": {"method": "r²SCAN+U", "program": "dft", "energy_above_hull_meV_per_atom": 0, "magnetic_order": "ferrimagnetic"}, "notes_on_the_results": {"notes": ["The optical frequencies at Γ are without the shift of the longitudinal modes, which takes none above the highest.", "The zone's boundary is listed only where a wave doubles the cell. The softest mode there has 58% of its kinetic energy on Cs, 21% on F and 20% on Fe, and moves the atoms mostly along b.", "The spectrum has no gap wider than 6 cm⁻¹.", "Its d or f orbitals are ordered, and how its modes split depends on which of their states the search found.", "The remaining notes are on the crystal's structure and ground state.", "The crystal's relaxation began in space group P6_3/mmc with 30 atoms in the primitive cell, and didn't keep that symmetry."]}, "run_times": {"this_property": ["r²SCAN+U single point, 217 runs (spin-polarised): from 75 s (30 atoms, 64 k-points) to 5.7 min (60 atoms, 32 k-points) on 16 vCPUs, summing to 12 h.", "PBEsol+U single point, 2 runs (30 atoms, 24 k-points, spin-polarised): 36 to 40 s each on 4 vCPUs (AMD EPYC).", "PBEsol+U search for the lowest filling of the orbitals (30 atoms, 9 k-points, spin-polarised, light settings): 2.9 min on 4 vCPUs (AMD EPYC).", "PBEsol+U relaxation, 2 runs (30 atoms, spin-polarised): 35 s (24 k-points, 8 steps) and 45 s (80 k-points, 2 steps) on 16 vCPUs (AMD EPYC).", "PBEsol+U single point with band energies, 2 runs (30 atoms, 80 k-points, spin-polarised): 29 s (bands at 10 k-points) and 42 s (bands at 49 k-points) on 16 vCPUs (AMD EPYC).", "PBEsol+U DFPT permittivity and Born charges with their ground state (30 atoms, 24 k-points, spin-polarised): 13 min on 16 vCPUs (AMD EPYC).", "phonopy, phonon spectrum and thermal properties from given force constants (30 atoms): 42 s on 4 vCPUs (Intel Xeon).", "phonopy, phonon density of states from given force constants (30 atoms): 14 s on 4 vCPUs (Intel Xeon).", "phonopy, phonon dispersion from given force constants (30 atoms): 3 s on 4 vCPUs (Intel Xeon).", "Together these used 189 vCPU-hours."]}}